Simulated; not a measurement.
{"film": "amorphous In–Ga oxide (In:Ga = 3:1)", "defect": "an oxygen vacancy", "method": "Plane-wave PAW DFT in VASP 6.6.1, with the potentials In_d, Ga_d_GW, Zn, O and H, at 450 eV, in a periodic amorphous cell of about 72 metal atoms, made self-consistent at the one k-point (¼, ¼, ¼). Each run begins with a rough one in PBEsol, which in a charged cell gives a BRMIX warning, as it starts from neutral atoms. Every run is a single point at a structure that r²SCAN relaxed in our DFT code, in a cell that a learned potential had quenched. A defect's structure is a minimum from a search about one site. It needn't be the lowest there, nor its charge the stable one. The cell has one defect for about 100 O, and a uniform background cancels any charge. Its O are matched to the perfect film's by the least movement, which also names any vacant site, and a distance from the defect is from the nearest of that site and its H. The O K edge is the absorption of X-rays by one O's 1s electron, in the dipole approximation, as the mean of three polarisations. The cell is made self-consistent, without spin, with a whole 1s electron or half of one taken from that O and from the cell, in the meta-GGA r²SCAN or LAK. With that density held, the empty levels are found at four special k-points. A line's energy is its level, plus the cost in total energy of the whole hole in the same functional, plus one constant for each method, which puts crystalline ZnO's highest peak at 537.6 eV, the median of seven published spectra, which span 1.1 eV. Lines are Gaussians, 1 eV wide at half height, and there are no vibrations or excitations of a second electron. Everything is for 528 to 548 eV. The edge is where the cross-section first reaches 0.25 Mb, the mean energy is weighted by it, and a peak is a maximum that stands out by 3% of the highest. An initial-state shift is the depth of r²SCAN's 1s level with no hole, less the mean in the perfect cell. For that, the levels of the half of the atoms that lie furthest from the defect are aligned with the perfect cell's. The O is the hydroxyl's, or at a vacancy the one within 4 Å whose level the vacancy changes most, up or down. It's compared with the O at the same site of the perfect film. A film's spectrum would be the mean over all its O. The initial-state shifts aren't corrected for the charged defect's periodic images or background. In, Ga and Zn count as bonded to O within 2.65, 2.35 and 2.5 Å, and to H within 2.45, 2.2 and 2.25, and H to O within 1.3.", "film's_making": "The film is modelled by 8 cubic, periodic and stoichiometric cells of 180 atoms, with no surface and no hydrogen of their own. A learned potential cooled each from a melt, at 10 K/ps from 1,900 to 700 K, at no pressure. r²SCAN relaxed the cells to zero pressure, though a cube keeps a shear stress of about 1 GPa, and aged them: it put a vacancy (neutral, and +2) or a proton at each O, or a hydride beside each metal atom, relaxed, undid that and relaxed again, and kept any form that was over 0.04 eV lower with no O–O or metal–metal bond. A wider search can still find lower ones. A sputtered or ALD film isn't made so, and its structure may differ.", "known_errors": "At three sites in r²SCAN with a whole hole, a 3×3×3 mesh in place of the four k-points changed the cross-section by 1% on average, and moved the edge and peaks by at most 0.1 eV, though a faint peak can come or go. No larger cell was tried, and no second code has repeated a spectrum.", "lab_check": "Six measured peaks of crystalline β-Ga₂O₃, In₂O₃ and Mg(OH)₂ were compared with our nearest ones. On the scale that we had fixed beforehand, from the highest peaks of ZnO and MgO, r²SCAN's with a whole hole were 1.0 eV off on average, or 30% of the peaks' spacing, which misses our bar of 15%. That matched different peaks of MgO, so after seeing the spectra we set the scale here on ZnO alone. On it the miss is 0.5 eV (15%) with a whole hole in either functional, which is no fresh test. Half a hole does as well on the oxides, but gives no separate first peak in the hydroxide. The heights weren't checked, and we found no measured spectrum of a film like these or of a defect.", "series": "O K edges: oxygen vacancies in amorphous In–Ga oxide (In:Ga = 3:1)", "cell": {"name": "cell 4, site 170", "atoms_with_no_defect": "In54 Ga18 O108", "side_Å": 13.26, "film's_density_g/cm³": 6.51}, "charge": "+2", "metals_about_the_vacant_site_in_the_perfect_film": "In3", "atoms_within_4_Å_of_the_defect_or_described_below,_by_their_numbers_in_this_cell,_xyz_in_Å": "the vacant site: 0.00 0.00 0.00; O 170: 0.31 -1.99 0.01; In 23: -1.05 -1.23 1.46; In 20: -1.63 1.49 -0.66; In 12: 1.57 -1.14 -1.27; O 121: -2.59 0.09 0.60; O 114: -1.78 -0.25 -1.98; O 98: 2.45 -0.20 1.16; O 128: -0.48 0.51 2.67; O 160: 1.96 0.73 -1.88; O 76: -0.08 2.55 -1.60; O 93: -1.05 2.98 0.91; O 102: 0.47 -2.17 2.72; O 117: -2.19 -2.80 0.21; In 19: 1.62 -0.40 3.19; In 42: 3.17 1.68 0.48; In 2: -3.22 -1.44 -1.06; O 112: 0.55 -2.08 -2.99; In 0: 0.15 2.61 2.62; O 77: 1.79 3.05 1.28; In 24: -0.35 -3.81 -0.66; In 27: 0.81 1.79 -3.37", "O": "atom 170", "is": "the most changed O within 4 Å", "neighbours_(and_how_many_O_each_metal_has)": "In at 1.99 Å (4 O), In at 2.05 Å (5 O), In at 2.13 Å (6 O)", "from_the_defect_Å": 2.01, "in_the_perfect_film": "In at 1.99 Å (5 O), In at 2.06 Å (5 O), In at 2.17 Å (6 O)", "moved_from_there_Å": 1.1, "initial-state_shift_in_r²SCAN_eV": 0.31, "of_which_the_change_from_the_perfect_film_eV": 0.84, "absorption_in_the_perfect_film": {"cross-section_in_Mb_at_every_0.5_eV_from_528_eV": {"r²SCAN, whole hole": "0.00 0.00 0.00 0.01 0.05 0.13 0.25 0.41 0.55 0.71 0.87 0.86 0.63 0.40 0.35 0.44 0.50 0.53 0.57 0.64 0.76 0.86 0.85 0.77 0.71 0.67 0.60 0.50 0.45 0.42 0.40 0.40 0.39 0.36 0.32 0.28 0.25 0.26 0.27 0.26 0.27", "r²SCAN, half a hole": "0.00 0.00 0.01 0.04 0.08 0.16 0.28 0.41 0.57 0.79 1.01 1.00 0.67 0.44 0.45 0.50 0.52 0.56 0.59 0.68 0.84 0.95 0.96 0.93 0.92 0.86 0.74 0.66 0.61 0.55 0.53 0.51 0.46 0.42 0.36 0.30 0.32 0.32 0.29 0.29 0.31", "LAK, whole hole": "0.00 0.00 0.00 0.02 0.07 0.14 0.27 0.41 0.52 0.67 0.82 0.82 0.61 0.40 0.36 0.46 0.51 0.52 0.55 0.61 0.71 0.82 0.82 0.73 0.67 0.64 0.58 0.48 0.45 0.42 0.39 0.39 0.38 0.35 0.31 0.27 0.24 0.26 0.28 0.27 0.28"}, "peaks_in_eV_(and_Mb)": {"r²SCAN, whole hole": "533.2 (0.90), 538.7 (0.87)", "r²SCAN, half a hole": "533.2 (1.05), 538.7 (0.96)", "LAK, whole hole": "533.2 (0.85), 538.7 (0.84)"}, "edge_eV": {"r²SCAN, whole hole": 531.0, "r²SCAN, half a hole": 530.89, "LAK, whole hole": 530.94}, "mean_energy_eV": {"r²SCAN, whole hole": 538.36, "r²SCAN, half a hole": 538.51, "LAK, whole hole": 538.36}}, "absorption_with_the_defect": {"cross-section_in_Mb_at_every_0.5_eV_from_528_eV": {"r²SCAN, whole hole": "0.00 0.00 0.00 0.00 0.02 0.06 0.19 0.50 0.79 0.84 0.88 0.91 0.82 0.59 0.46 0.41 0.40 0.43 0.46 0.49 0.52 0.53 0.55 0.59 0.56 0.54 0.56 0.52 0.48 0.47 0.46 0.45 0.44 0.43 0.45 0.49 0.50 0.47 0.43 0.43 0.45", "r²SCAN, half a hole": "0.00 0.00 0.00 0.01 0.04 0.11 0.26 0.50 0.68 0.83 1.00 1.15 1.04 0.76 0.58 0.52 0.51 0.51 0.51 0.53 0.56 0.58 0.65 0.67 0.64 0.66 0.65 0.61 0.60 0.58 0.54 0.49 0.46 0.48 0.53 0.57 0.56 0.53 0.51 0.51 0.51", "LAK, whole hole": "0.00 0.00 0.00 0.00 0.03 0.08 0.24 0.59 0.78 0.79 0.82 0.88 0.80 0.58 0.44 0.38 0.38 0.41 0.44 0.47 0.50 0.52 0.53 0.55 0.52 0.50 0.53 0.50 0.47 0.46 0.45 0.45 0.45 0.44 0.46 0.49 0.49 0.46 0.42 0.42 0.44"}, "peaks_in_eV_(and_Mb)": {"r²SCAN, whole hole": "533.5 (0.91), 539.6 (0.59), 545.8 (0.50)", "r²SCAN, half a hole": "533.6 (1.15), 539.4 (0.68), 545.6 (0.57)", "LAK, whole hole": "533.5 (0.88), 539.5 (0.55), 541.0 (0.53), 545.7 (0.50)"}, "edge_eV": {"r²SCAN, whole hole": 531.13, "r²SCAN, half a hole": 530.97, "LAK, whole hole": 531.01}, "mean_energy_eV": {"r²SCAN, whole hole": 538.77, "r²SCAN, half a hole": 538.8, "LAK, whole hole": 538.74}}, "change_from_the_perfect_film_eV": {"edge": {"r²SCAN, whole hole": 0.13, "r²SCAN, half a hole": 0.07, "LAK, whole hole": 0.07}, "mean energy": {"r²SCAN, whole hole": 0.41, "r²SCAN, half a hole": 0.29, "LAK, whole hole": 0.38}}, "run_times": ["r²SCAN ground state, with core levels and field gradients, in VASP, 2 runs (179 to 180 atoms): 371 to 552 s each on 16 vCPUs (AMD EPYC).", "r²SCAN single point with a core hole, and its absorption at that density, in VASP, 2 runs (179 to 180 atoms): 2,706 to 3,180 s each on 16 vCPUs (AMD EPYC).", "r²SCAN single point with half a core hole, and its absorption at that density, in VASP, 2 runs (179 to 180 atoms): 2,533 to 3,952 s each on 16 vCPUs (AMD EPYC).", "LAK single point with a core hole, and its absorption at that density, in VASP, 2 runs (179 to 180 atoms): 2,520 to 2,685 s each on 16 vCPUs (AMD EPYC, Intel Xeon).", "LAK ground state, with core levels and field gradients, in VASP, 2 runs (179 to 180 atoms): 952 to 1,170 s each on 16 vCPUs (AMD EPYC)."]}